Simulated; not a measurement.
{"formula": "Mg5MnPt6", "space_group": "Immm", "property": "relaxed structure and formation energy", "method": {"name": "r²SCAN", "program": "our DFT code", "known_error": "On magnetic metals in our tests, it missed measured formation enthalpies by 0.08 eV per atom and volumes by 2% on average. Its competing phases and elements may have used any of our builds. Put on one zero, their energies agreed within 0.13 meV per atom in nine of ten, but about one magnetic run in fifty ended in another state."}, "notes": ["A learned potential took the relaxation's first steps, and DFT finished it. No distortion of lower symmetry was looked for, except any that an order of spins or orbitals brings, so the crystal may be unstable against one.", "The values with spin–orbit coupling rest on a further run, with no atom moved and the spins started along c. All the others leave it out. In our tests on six compounds, our DFT code and VASP differed by 0.01 eV per atom on average in the coupling's effect on the formation energy.", "The hull is built from a list of measured and predicted phases of these elements, in the same method. Most of those were relaxed by a learned potential and then loosely by DFT, which in a few left the potential's cell as it was.", "In our tests the cohesive energies of 22 transition metals missed by 0.4 eV per atom on average, and a compound carries its elements' errors in proportion.", "The states at the Fermi level are averaged over about 0.1 eV.", "A label such as Mg1 counts that element's sites, in the structure's order.", "The formation energy is relative to hcp Mg, antiferromagnetic δ-Mn (lower in r²SCAN than its usual form) and fcc Pt.", "Our list of phases has no other structure of this formula, so none was compared.", "r²SCAN can give a metal moments that are too large, or that the real one lacks, and can choose the wrong order."], "structure": {"cell": {"a": 4.191, "b": 7.009, "c": 12.556}, "sites": [["Mg", "2a", 0, 0, 0], ["Mg", "4i", 0, 0, 0.3336], ["Mg", "4j", 0.5, 0, 0.1662], ["Mn", "2d", 0.5, 0, 0.5], ["Pt", "4h", 0, 0.2469, 0.5], ["Pt", "8l", 0, 0.2517, 0.1658]], "relaxed_in": "r²SCAN", "before_relaxation": {"source": "a calculated one from the Alexandria database", "space_group": "Immm", "cell": {"a": 4.225, "b": 7.063, "c": 12.634}, "sites": [["Mg", "2a", 0, 0, 0], ["Mg", "4i", 0, 0, 0.3336], ["Mg", "4j", 0.5, 0, 0.1656], ["Mn", "2d", 0.5, 0, 0.5], ["Pt", "4h", 0, 0.245, 0.5], ["Pt", "8l", 0, 0.2529, 0.1657]]}}, "values": {"formation_energy_eV_per_atom": -0.874, "energy_above_hull_meV_per_atom": 12, "cohesive_energy_eV_per_atom": 4.7, "band_gap_eV": 0.0, "states_at_fermi_level_per_eV_per_atom": 0.22, "unenhanced_sommerfeld_coefficient_mJ_per_K2_per_mol_of_atoms": 0.52, "density_g_per_cm3": 12.13, "volume_Å3_per_atom": 15.37, "magnetic_order": "antiferromagnetic", "kind_of_order_is_decided_in_this_method": true, "net_moment_μB_per_formula_unit": 0.0, "formation_energy_with_spin_orbit_eV_per_atom": -0.837, "band_gap_with_spin_orbit_eV": 0.0, "states_at_fermi_level_with_spin_orbit_per_eV_per_atom": 0.23, "dimensions_of_bonding": 3, "is_polar": false, "nearest_neighbours_Å": {"Mg–Pt": 2.71, "Mn–Pt": 2.71}, "neighbours": {"Mg1": "8 Pt (4 at 2.73 and 4 at 2.75 Å) and 4 Mg at 2.96 Å [cuboctahedron]", "Mg2": "8 Pt (2 at 2.71, 4 at 2.72 and 2 at 2.75 Å), 2 Mn at 2.96 Å and 2 Mg at 2.97 Å [cuboctahedron]", "Mg3": "8 Pt at 2.74 Å and 4 Mg (2 at 2.96 and 2 at 2.97 Å) [cuboctahedron]", "Mn": "8 Pt (4 at 2.71 and 4 at 2.72 Å) and 4 Mg at 2.96 Å [cuboctahedron]", "Pt1": "6 Mg (2 at 2.71, 2 at 2.74 and 2 at 2.75 Å), 2 Mn at 2.72 Å and 4 Pt at 2.95 Å [cuboctahedron]", "Pt2": "1 Mn at 2.71 Å, 7 Mg at 2.72 to 2.75 Å and 4 Pt (2 at 2.95 and 2 at 2.98 Å) [cuboctahedron]"}, "lowest_mixture_of_other_formulas": [{"formula": "MgPt", "space_group": "P4/mmm", "share_of_atoms": 0.833, "formation_energy_eV_per_atom": -0.912, "structure_is_by_analogy": true}, {"formula": "MnPt", "space_group": "P4/mmm", "share_of_atoms": 0.167, "formation_energy_eV_per_atom": -0.76, "structure_is_from": "the Materials Project"}], "energy_above_that_mixture_meV_per_atom": 12}, "notes_on_the_results": {"notes": ["The relaxed crystal is itself among the listed phases, one from Alexandria."]}, "run_times": {"relaxation_and_ground_state": ["The learned potential PET-OMat, first guess at the structure, which DFT may not use (12 atoms): 16 s on 4 vCPUs (Intel Xeon).", "Our DFT code, r²SCAN single point, 4 runs (12 atoms, spin-polarised): from 12 s (48 k-points) to 69 s (480 k-points) on 4 vCPUs, summing to 1.9 min.", "Our DFT code, r²SCAN single point, 7 runs (spin-polarised): from 6 s (12 atoms, 240 k-points, light settings) to 44 s (24 atoms, 96 k-points, light settings) on 16 vCPUs, summing to 2.2 min.", "Our DFT code, r²SCAN relaxation (12 atoms, 243 k-points, spin-polarised, 4 steps): 46 s on 4 vCPUs (Intel Xeon 6975P-C).", "Our DFT code, r²SCAN relaxation, 3 runs (spin-polarised, 4 steps): from 20 s (12 atoms, 480 k-points) to 44 s (24 atoms, 240 k-points) on 16 vCPUs (AMD EPYC), summing to 90 s.", "Our DFT code, r²SCAN single point with band energies (24 atoms, 240 k-points, bands at 177 k-points, spin-polarised): 3.0 min on 16 vCPUs (Intel Xeon Platinum 8124M).", "Our DFT code, r²SCAN single point with density of states (24 atoms, 54 k-points, 432-point k-mesh for the density of states, spin-polarised): 38 s on 16 vCPUs (AMD EPYC).", "Our DFT code, r²SCAN+SOC single point with density of states (24 atoms, 54 k-points, 432-point k-mesh for the density of states): 3.5 min on 16 vCPUs (Intel Xeon Platinum 8488C).", "Together these used 3.1 vCPU-hours."]}}